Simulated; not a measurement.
{"formula": "C8H8O14P2Sn4", "space_group": "P2_1/c", "property": "relaxed structure and formation energy", "method": {"name": "r²SCAN+rVV10", "program": "dft", "known_error": "On molecular and organic crystals with hydrogen in our tests, none with a Hubbard U, it put 14 formation energies 0.1 eV per atom below their measured enthalpies, and made volumes 5% too small, on average. Its competing phases and elements may have used any of our builds. Put on one zero, their energies agreed within 0.13 meV per atom in nine of ten, but about one magnetic run in fifty ended in another state."}, "notes": ["A learned potential took the relaxation's first steps, and DFT finished it. No distortion of lower symmetry was looked for, except any that an order of spins or orbitals brings, so the crystal may be unstable against one.", "The values with spin–orbit coupling rest on a further run, with no atom moved. All the others leave it out.", "The hull is built from a list of measured and predicted phases of these elements, in the same method. Most of those were relaxed by a learned potential and then loosely by DFT, which in a few left the potential's cell as it was.", "The formation energy leaves out zero-point energy, which matters with so much hydrogen.", "An organic compound can lie far above the hull and still keep, since its bonds change only over high barriers.", "The groups are judged by their atoms' distances, and leave out bonds to metals.", "A label such as Sn1 counts that element's sites, in the structure's order.", "Our list of phases has no other structure of this formula, so none was compared.", "The gap in r²SCAN+rVV10 is typically 20 to 30% too narrow, by our tests."], "values": {"formation_energy_eV_per_atom": -1.109, "energy_above_hull_meV_per_atom": 174, "cohesive_energy_eV_per_atom": 5.03, "band_gap_eV": 2.75, "gap_is_direct": false, "least_direct_gap_eV": 2.78, "density_g_per_cm3": 3.29, "volume_Å3_per_atom": 12.13, "magnetic_order": "none", "formation_energy_with_spin_orbit_eV_per_atom": -1.106, "band_gap_with_spin_orbit_eV": 2.75, "least_direct_gap_with_spin_orbit_eV": 2.78, "covalent_groups_of_non_metals_per_formula_unit": {"C3H4O5P": 2, "C2O4": 1}, "dimensions_of_bonding": 3, "is_polar": false, "nearest_neighbours_Å": {"H–C": 1.09, "C–O": 1.25, "P–O": 1.53, "Sn–O": 2.09}, "neighbours": {"Sn1": "4 O (3 at 2.12 to 2.23 and 1 at 2.64 Å) [SnO₄, all to one side, with angles of 71 to 147°; 1 more O at 3.10 Å]", "Sn2": "4 O at 2.09 to 2.45 Å [SnO₄, all to one side, with angles of 70 to 138°]", "H1, H2, H3 and H4": "1 C at 1.09 to 1.10 Å", "C1": "2 H at 1.09 Å (107° apart), 1 C at 1.53 Å and 1 P at 1.79 Å (C–C–P 113°)", "C2 and C3": "2 O at 1.25 to 1.27 Å (122 to 125° apart) and 1 C at 1.51 to 1.53 Å", "C4": "2 H at 1.09 and 1.10 Å (107° apart) and 2 C at 1.51 and 1.53 Å (C–C–C 114°)", "P": "3 O (1 at 1.53 and 2 at 1.54 Å) and 1 C at 1.79 Å", "O1, O6 and O7": "1 C at 1.26 to 1.27 Å and 1 Sn at 2.22 to 2.29 Å (C–O–Sn 121 to 134°)", "O2": "1 C at 1.25 Å and 2 Sn at 2.45 and 2.64 Å", "O3, O4 and O5": "1 P at 1.53 to 1.54 Å and 1 Sn at 2.09 to 2.14 Å (P–O–Sn 134 to 137°)"}, "shortest_distances_of_other_pairs_Å": {"Sn–Sn": 3.84}, "lowest_mixture_of_other_formulas": [{"formula": "Sn(PO4)(OH)", "space_group": "P2_1/c", "share_of_atoms": 0.444, "formation_energy_eV_per_atom": -2.033, "structure_is_by_analogy": true}, {"formula": "CH4", "space_group": "I-43m", "share_of_atoms": 0.208, "formation_energy_eV_per_atom": -0.258, "structure_is_from": "the Materials Project"}, {"formula": "C", "share_of_atoms": 0.181}, {"formula": "SnO2", "space_group": "P4_2/mnm", "share_of_atoms": 0.167, "formation_energy_eV_per_atom": -1.953, "structure_is_from": "the Materials Project"}], "energy_above_that_mixture_meV_per_atom": 174}, "structure": {"cell": {"a": 4.753, "b": 22.906, "c": 8.036, "beta": 93.35}, "sites": [["Sn", "4e", 0.0107, 0.0879, 0.3557], ["Sn", "4e", 0.1652, 0.5887, 0.6833], ["H", "4e", 0.177, 0.2273, 0.021], ["H", "4e", 0.2233, 0.2304, 0.2393], ["H", "4e", 0.3098, 0.7345, 0.9921], ["H", "4e", 0.314, 0.7205, 0.7777], ["C", "4e", 0.3354, 0.2259, 0.1252], ["C", "4e", 0.4153, 0.5044, 0.4167], ["C", "4e", 0.4203, 0.1672, 0.5612], ["C", "4e", 0.4494, 0.7253, 0.8912], ["P", "4e", 0.4899, 0.1545, 0.1224], ["O", "4e", 0.1873, 0.1685, 0.4762], ["O", "4e", 0.2085, 0.5382, 0.4181], ["O", "4e", 0.264, 0.1082, 0.1519], ["O", "4e", 0.268, 0.653, 0.2436], ["O", "4e", 0.4099, 0.6478, 0.5554], ["O", "4e", 0.4522, 0.62, 0.9039], ["O", "4e", 0.4915, 0.0231, 0.7918]], "relaxed_in": "r²SCAN+rVV10", "before_relaxation": {"source": "a measured one from the Crystallography Open Database", "space_group": "P2_1/c", "cell": {"a": 4.79, "b": 23.242, "c": 8.138, "beta": 94.24}, "sites": [["Sn", "4e", 0.0135, 0.0911, 0.3601], ["Sn", "4e", 0.1751, 0.5896, 0.6728], ["H", "4e", 0.1953, 0.2279, 0.0344], ["H", "4e", 0.2408, 0.2299, 0.2269], ["H", "4e", 0.3225, 0.7368, 0.9668], ["H", "4e", 0.3464, 0.7222, 0.7806], ["C", "4e", 0.3353, 0.225, 0.1264], ["C", "4e", 0.4112, 0.5034, 0.4169], ["C", "4e", 0.4184, 0.1689, 0.5661], ["C", "4e", 0.4527, 0.7263, 0.8861], ["P", "4e", 0.4865, 0.1547, 0.1267], ["O", "4e", 0.1865, 0.1704, 0.4794], ["O", "4e", 0.2108, 0.5374, 0.4158], ["O", "4e", 0.2616, 0.1103, 0.1596], ["O", "4e", 0.2697, 0.6533, 0.241], ["O", "4e", 0.4185, 0.6462, 0.548], ["O", "4e", 0.4563, 0.6228, 0.8974], ["O", "4e", 0.4823, 0.0255, 0.7973]]}}, "measured": ["Measured at an unlisted temperature: a = 4.790 Å, b = 23.242 Å, c = 8.138 Å and β = 94.24° (Stock et al., Chemical Communications, 2000; COD 7111093). The relaxed volume is 3.3% smaller. In the measured cell, the relaxed fractional coordinates put every atom but H within 0.11 Å of its measured place, and every H within 0.23 Å. A measured place of H is often rough, above all where it was found with X-rays, which hardly see H and put it too near the atom that it is bonded to."], "notes_on_the_results": {"notes": ["Through its 4 O, Sn1 shares corners with 1 Sn (Sn–O–Sn 118°) and 2 P. Through its 4 O, Sn2 shares corners with 1 Sn (Sn–O–Sn 118°) and 1 P. Through its 3 O, P shares corners with 3 Sn. That count leaves out C.", "The formation energy is relative to grey Sn, H₂ molecules, graphite, black P (measured enthalpies usually start from red P or else from white P, which lies higher) and O₂ molecules.", "No moments survive from a start with parallel spins.", "The band gap is indirect, from a point near k = (0.2, 0, 0.19) to the zone-boundary point k = (0.5, 0.5, −0.5). The least direct gap lies at a point near k = (0.27, 0, 0.17). Here k is in the reciprocal axes of the conventional cell."]}, "run_times": {"relaxation_and_ground_state": ["The learned potential PET-MAD, first guess at the structure, which DFT may not use (72 atoms): 29 s on 4 vCPUs (AMD EPYC).", "r²SCAN+rVV10 single point, 3 runs (72 atoms): from 12 s (10 k-points) to 21 s (48 k-points) on 16 vCPUs (AMD EPYC), summing to 52 s.", "r²SCAN+rVV10 relaxation (72 atoms, 15 k-points, 11 steps): 30 s on 16 vCPUs (AMD EPYC).", "r²SCAN+rVV10 single point with band energies, 3 runs (72 atoms, 15 k-points): from 19 s (bands at 22 k-points) to 40 s (bands at 53 k-points) on 16 vCPUs (AMD EPYC), summing to 86 s.", "r²SCAN+rVV10+SOC single point with band energies (72 atoms, 10 k-points, bands at 17 k-points): 59 s on 16 vCPUs (AMD EPYC).", "Together these used 62 vCPU-minutes."]}}